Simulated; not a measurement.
{"formula": "Y2CoCrO6", "space_group": "P2_1/c", "property": "surface energy and band edges", "of": {"face": "(0 1 0)", "termination": "2 O, with Y at 0.72 Å beneath it as cut"}, "method": {"name": "r²SCAN+U (U = 2.3 eV on Co and 1 eV on Cr) on a slab, with HSE06 for the band edges that are marked so", "program": "dft", "known_error": "Magnets with a gap are untested, and on ten faces of other crystals ionisation energies were on average 0.8 eV too low in r²SCAN and 0.4 eV off in HSE06, and up to 1.7 and 1.1 too low. No slab in those tests had a U."}, "notes": ["The slab was started in the crystal's magnetic order, and no other was tried at the face.", "The band edges are the crystal's own, and leave out the face's states in the gap.", "The moments are sizes, for each element's outermost atoms, however deep those lie. Each is within a sphere whose radius is about 0.4 of its atom's shortest bond, so a change in that bond at the face changes the value by that alone.", "The cut breaks 15.5 Y–O (2.28 to 2.46 Å), 5.2 Co–O (1.96 Å) and 5.2 Cr–O (1.99 Å) bonds per nm², for the two new faces together.", "With a U, the d or f electrons at a face may have several states, and no other was sought.", "The slab is bare and stoichiometric. A learned potential (PET-OMat) chose its cut and starting positions, from which r²SCAN+U relaxed it, with its middle held. A reconstruction may have been missed.", "The remaining notes are on the crystal's structure and ground state.", "In our tests on oxides, the gap in r²SCAN with a U missed measured ones by 0.5 eV on average, and was about as often too wide as too narrow.", "r²SCAN+U can choose the wrong magnetic order, or give one to a crystal that really has none."], "caution": "Some of these results are doubtful; see the notes after them.", "values": {"surface_energy_J_per_m2": 1.75, "ionisation_energy_eV": 5.62, "electron_affinity_eV": 3.75, "ionisation_energy_hse06_eV": 6.48, "electron_affinity_hse06_eV": 3.22, "gap_at_face_eV": 1.23, "filled_surface_states_above_valence_top_eV": 0.31, "empty_surface_states_below_conduction_bottom_eV": 0.33, "tensile_surface_stress_averaged_over_directions_N_per_m": 0.5, "outer_atoms_move_out_from_slab_middle_A": {"O": -0.19}, "moment_within_spheres_of_topmost_atoms_μB": {"Cr": 2.28}, "their_moment_within_spheres_in_the_crystal_μB": {"Cr": 2.39}}, "structure": {"cell": {"a": 5.2, "b": 5.484, "c": 9.079, "beta": 124.72}, "sites": [["Y", "4e", 0.2317, 0.0681, 0.7497], ["Co", "2a", 0, 0, 0], ["Cr", "2d", 0.5, 0, 0.5], ["O", "4e", 0.1398, 0.2013, 0.4478], ["O", "4e", 0.2509, 0.6965, 0.4485], ["O", "4e", 0.3482, 0.0315, 0.2466]], "relaxed_in": "r²SCAN+U (U = 2.3 eV on Co and 1 eV on Cr)", "starting_structure": "a guess, made by putting other elements into another crystal's structure, and relaxing or resizing it with learned potentials", "slab": {"atoms": 60, "thickness_A": 16.5, "surface_cell": {"a": 5.2, "b": 7.46, "gamma": 90.2}}}, "ground_state": {"method": "r²SCAN+U", "program": "dft", "energy_above_hull_meV_per_atom": 6, "magnetic_order": "ferromagnetic"}, "notes_on_the_results": {"notes": ["The band edges in HSE06 rest on its gap for the crystal, of 3.26 eV. If this gap lies between the filled and the empty d levels of Co, HSE06 may overstate it, since in pyrite it sets such levels over 1 eV farther apart than GW does (Zhang and Jiang, 2021, Front. Chem. 9, 747972)."]}, "run_times": {"this_property": ["The learned potential PET-OMat, first guess at the structure, which DFT may not use (20 atoms): 11 s on 4 vCPUs (AMD EPYC).", "The learned potential PET-OMat, screening and relaxations of candidate slabs, 4 runs: from 70 s (at most 96 atoms, 1 face) to 5.6 min (at most 96 atoms, 14 faces) on 16 vCPUs (AMD EPYC), summing to 11 min.", "r²SCAN+U relaxation in a fixed cell, 6 runs (spin-polarised, cell with vacuum): from 84 s (40 atoms, 12 k-points, 6 steps) to 5.0 min (80 atoms, 6 k-points, 9 steps) on 16 vCPUs (AMD EPYC), summing to 17 min.", "r²SCAN+U single point, 15 runs (spin-polarised): from 16 s (20 atoms, 4×4×4 k-mesh) to 12 min (60 atoms, 110 k-points, cell with vacuum) on 16 vCPUs, summing to 41 min.", "r²SCAN+U single point, 2 runs (20 atoms, 60 k-points, spin-polarised): 36 to 45 s each on 4 vCPUs (AMD EPYC).", "r²SCAN+U single point with band energies, 2 runs (spin-polarised, cell with vacuum): 3.5 min (60 atoms, 12 k-points, bands at 29 k-points) and 5.0 min (120 atoms, 6 k-points, bands at 17 k-points) on 16 vCPUs (AMD EPYC).", "r²SCAN+U single point with band energies (20 atoms, 36 k-points, bands at 1 k-point, spin-polarised): 27 s on 4 vCPUs (AMD EPYC).", "HSE06 single point with band energies (20 atoms, 36 k-points, bands at 6 k-points, spin-polarised): 60 s on 16 vCPUs (AMD EPYC).", "HSE06 single point, 2 runs (spin-polarised, cell with vacuum): 4.3 min (40 atoms, 6 k-points) and 13 min (80 atoms, 4 k-points) on 16 vCPUs (Intel Xeon).", "Together these used 26 vCPU-hours.", "These runs were for 5 cuts of its faces together."]}}